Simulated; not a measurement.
{"formula": "Gd2PCl2", "space_group": "P-3m1", "property": "band gap", "method": {"name": "HSE06, without phonons or spin–orbit coupling", "program": "dft", "known_error": "In our tests HSE06 left no gap in two magnets that are measured to have one of about 1 eV or more."}, "notes": ["The calculation keeps the crystal's symmetry, so it could miss a gap that needs orbitals or charges to order, or atoms to pair.", "The remaining notes are on the crystal's structure and ground state.", "Without a U, r²SCAN+rVV10 can turn an insulating oxide or halide with moments into a metal."], "caution": "The crystal's structure or ground state is in some doubt; see the notes after the results.", "values": {"band_gap_eV": 0.0}, "structure": {"cell": {"a": 3.978, "c": 9.257}, "sites": [["Gd", "2d", "1/3", "2/3", 0.169], ["P", "1a", 0, 0, 0], ["Cl", "2d", "1/3", "2/3", 0.6547]], "relaxed_in": "r²SCAN+rVV10", "starting_structure": "a calculated one from the Alexandria database"}, "ground_state": {"method": "r²SCAN+rVV10", "program": "dft", "energy_above_hull_meV_per_atom": 0, "band_gap_eV": 0.0, "magnetic_order": "antiferromagnetic"}, "notes_on_the_results": {"notes": ["The remaining notes are on the crystal's structure and ground state.", "r²SCAN+rVV10 can choose the wrong magnetic order in a metal."]}, "run_times": {"this_property": ["HSE06 single point with band energies (10 atoms, 80 k-points, bands at 11 k-points, spin-polarised): 1.9 min on 16 vCPUs (Intel Xeon).", "HSE06 single point with band energies (10 atoms, 80 k-points, bands at 11 k-points, spin-polarised): 87 s on 32 vCPUs (Intel Xeon).", "PBEsol+U single point, 2 runs (10 atoms, 15 k-points, spin-polarised): 11 s each on 4 vCPUs (Intel Xeon).", "PBEsol+U search for the lowest filling of the orbitals (10 atoms, 15 k-points, spin-polarised, light settings): 59 s on 4 vCPUs (Intel Xeon).", "Together these used 83 vCPU-minutes."]}}